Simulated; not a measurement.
{"property": "how strain changes a hop's barrier", "host": "zircon-type HfSiO4", "formula": "HfSiO4", "defect": "an interstitial Mg", "symbol": "Mg_i", "method": "Plane-wave PAW DFT, in a supercell of 180 sites with one k-point away from Γ, Gaussian smearing of 0.01 eV and no symmetry, at 0 K and without vibrations, dispersion or spin–orbit coupling. The starts are the lowest form and the highest saddle of the lowest path for long-range travel that a search with elastic bands had found in r²SCAN, without strain and with an older build. r²SCAN relaxed the atoms to 0.005 eV/Å without strain, and to 0.01 at each strain of the series. The saddle, to twice those forces, came from a minimum-mode search that tested its curvature and order once but not its ends, and was mostly followed by relaxations across that mode and our own Newton steps along it. HSE06 and PBEsol each moved the atoms again, without strain. Each method has its own lattice and elastic constants, and its cutoff's middle is 570 eV in r²SCAN, 510 eV in HSE06 and 510 eV in PBEsol. Each relaxed cell was searched for lower electronic states. A strained one starts from the unstrained structure and magnetic order, so another form may come lower under strain. Dipoles come from the stress less the perfect supercell's, averaged over the defect's own symmetry. Charged formation energies have Kumagai and Oba's correction, with r²SCAN's static permittivity and its slope in the strain. Their dipoles take the band edge's own slope, in place of the program's estimated offset. A barrier is a plain difference of energies.", "known_error": "This kind missed its check against measurements. The main methods missed five measured migration volumes, all small, by 93% of their mean size on average. Only one was in a host with a gap, germanium, where r²SCAN has the right sign but over twice the size. No saddle's anisotropy was checked. A migration volume can depend on the supercell's size, mostly in oxides and Ge. In r²SCAN a larger supercell changed 13 of 77 migration volumes by over 10% and 0.5 Å³, with a median of 19% among those. Ten of them were among the 32 in oxides, and two among the five in Ge.", "definitions": "Strain and stress are positive in tension. The conventional cell's a lies along x and its b in the plane of x and y, and tensors are listed as xx, yy, zz, yz, xz and xy. The elastic dipole is minus the formation energy's slope in the strain, with the atoms' chemical potentials fixed. The relaxation volume is that energy's slope in the pressure, where 1 Å³ is 6.24 meV/GPa. It's the crystal's change of volume at a fixed number of sites. An atom's listed neighbours are only its nearest, and may leave out bonds that are over about a tenth longer. A charged defect's values depend on where its electrons go, and have the Fermi level tied to the valence band's top unless they name the conduction band. Where a strain splits either edge, dipoles and slopes take its mean. The barrier is the saddle's energy over the lowest form's, which needn't lie beside it, and leaves out the defect's formation. The migration dipole is the saddle's less the mean over the lowest form's orientations, and a positive migration volume means that pressure raises the barrier. Under biaxial strain the crystal is a film on the named plane with a free face, and under uniaxial stress a bar along the named direction with free sides, both by linear elasticity. Slopes are for the printed orientation under each equivalent plane or direction. The series takes at each sign the one that lowers the energy most, as if the defect could turn, and does so for the form and the saddle separately, so it gives the easiest copy of this hop, which needn't be enough for long-range travel. The barrier's slopes hold only while a strain splits the lowest form's orientations by less than kT.", "notes": ["This charge needn't be the stable one at a given Fermi level.", "Without strain, one such path runs only along one line, or any equivalent one, and the search found none as low that spreads further."], "host_crystal": {"space_group": "I4_1/amd", "a_b_c_Å": {"r²SCAN": [6.581, 6.581, 5.971], "HSE06": [6.591, 6.591, 5.958], "PBEsol": [6.582, 6.582, 5.965]}, "volume_per_atom_Å3": {"r²SCAN": 10.78, "HSE06": 10.78, "PBEsol": 10.77}, "bulk_modulus_GPa": {"r²SCAN": 235, "HSE06": 231, "PBEsol": 226}, "elastic_constants_in_r²SCAN_GPa": {"C11": 448, "C12": 69, "C13": 156, "C33": 501, "C44": 117, "C66": 53}, "band_gap_eV": {"r²SCAN": 5.99, "HSE06": 7.24, "PBEsol": 5.37}, "gap_under_pressure_meV_per_GPa": {"r²SCAN": 24.8, "HSE06": 24.6, "PBEsol": 22.8}}, "lowest_form": {"charge": 2, "net_spin_μB": 0, "structure_in_r²SCAN": {"point_group_within_0.1_Å": "2", "in_words": "One Mg lies between the sites, with 6 O at 1.90 to 2.12 Å and 2 Si at 2.50 to 2.51 Å.", "nearest_atoms_Å": ["Mg 0.00 0.00 0.00", "O 1.85 -0.29 0.31", "O -1.85 -0.29 -0.32", "O -0.41 1.65 1.13", "O 0.41 1.65 -1.13", "O -0.40 -1.36 1.57", "O 0.40 -1.36 -1.57", "Si -1.80 -1.57 0.74", "Si 1.80 -1.58 -0.75"]}, "Bader_charges_and_volumes_in_r²SCAN": "Mg +1.73 e and 4.1 Å³; the perfect host's Hf +2.81 e and 9.4 Å³; the perfect host's O -1.53 e and 13.1 Å³; the perfect host's Si +3.32 e and 2.8 Å³", "elastic_dipole_eV": {"r²SCAN": [18.4, 10.0, 6.2, 0.0, -1.1, 0.0], "HSE06": [18.2, 9.8, 6.4, 0.0, -1.1, 0.0], "PBEsol": [17.4, 9.7, 6.3, 0.0, -1.4, 0.0]}, "relaxation_volume_Å3": {"r²SCAN": 8.4, "HSE06": 8.6, "PBEsol": 8.4}, "relaxation_volume_with_the_Fermi_level_at_the_conduction_band_Å3": {"r²SCAN": 16.4, "HSE06": 16.5, "PBEsol": 15.7}}, "saddle": {"charge": 2, "net_spin_μB": 0, "structure_in_r²SCAN": {"point_group_within_0.1_Å": "2", "in_words": "One Mg lies between the sites, with 4 O at 1.89 to 1.93 Å, 1 Si at 2.46 Å and 1 Hf at 2.69 Å.", "nearest_atoms_Å": ["Mg 0.00 0.00 0.00", "O -0.38 1.79 -0.44", "O 1.79 -0.39 0.44", "O -1.61 -0.39 0.98", "O -0.40 -1.62 -0.97", "Si -1.74 -1.74 0.01", "Hf 1.91 1.91 0.00"]}, "Bader_charges_and_volumes_in_r²SCAN": "Mg +1.73 e and 4.3 Å³", "elastic_dipole_eV": {"r²SCAN": [16.9, 16.9, 5.9, -1.1, 1.1, -0.2], "HSE06": [16.7, 16.7, 6.1, -1.1, 1.1, -0.3], "PBEsol": [16.0, 16.0, 6.0, -1.3, 1.3, -0.2]}, "relaxation_volume_Å3": {"r²SCAN": 9.8, "HSE06": 10.0, "PBEsol": 9.7}, "relaxation_volume_with_the_Fermi_level_at_the_conduction_band_Å3": {"r²SCAN": 17.7, "HSE06": 17.9, "PBEsol": 17.0}}, "hop": {"largest_moves_between_its_ends": "Mg by (-0.2, 0.2, -1.5) Å", "barrier_eV": {"r²SCAN": 0.34, "HSE06": 0.32, "PBEsol": 0.3}, "migration_dipole_eV": {"r²SCAN": [2.7, 2.7, -0.3, -1.1, 1.1, -0.2], "HSE06": [2.7, 2.7, -0.3, -1.1, 1.1, -0.3], "PBEsol": [2.5, 2.5, -0.3, -1.3, 1.3, -0.2]}, "migration_volume_Å3": {"r²SCAN": 1.4, "HSE06": 1.4, "PBEsol": 1.3}, "slopes_of_the_barrier": {"meV_per_%_of_biaxial_strain": {"(0 0 1)": {"r²SCAN": -55, "HSE06": -56, "PBEsol": -52}}, "meV_per_%_of_strain_under_uniaxial_stress": {"[1 0 0], [0 1 0]": {"r²SCAN": -26, "HSE06": -27, "PBEsol": -24}}}, "classical_rates_with_an_assumed_prefactor_of_1e13_per_s": {"at_400_°C": {"log10_of_hops_per_s": {"r²SCAN": 10.5, "HSE06": 10.6, "PBEsol": 10.7}, "factor_at_1_GPa_of_pressure": {"r²SCAN": 0.86, "HSE06": 0.86, "PBEsol": 0.87}, "range_of_the_methods_in_decades": 0.3}}}, "agreement_of_the_methods": "Each of the defect's volumes and slopes has 3 methods. Of the 7 that aren't close to zero, they agree on every sign, and their range is a median 5% of the largest size.", "series_in_r²SCAN": {"hydrostatic_pressure": {"volume_change_%": [-1.5, 0.0, 1.5], "pressure_GPa": [3.67, 0.0, -3.39], "lowest_form": {"mean_distance_from_Mg_to_its_6_nearest_O_Å": [2.009, 2.018, 2.028]}, "saddle": {"mean_distance_from_Mg_to_its_4_nearest_O_Å": [1.901, 1.906, 1.911]}, "barrier_eV": [0.366, 0.336, 0.306]}, "biaxial_strain_on_(0 0 1)": {"strain_%": [-2.0, -1.0, 0.0, 1.0, 2.0], "stress_GPa": [-9.27, -4.41, 0.0, 3.98, 7.53], "volume_change_per_unit_strain": 1.38, "lowest_form": {"mean_distance_from_Mg_to_its_6_nearest_O_Å": [1.996, 2.007, 2.018, 2.031, 2.043]}, "saddle": {"mean_distance_from_Mg_to_its_4_nearest_O_Å": [1.889, 1.897, 1.906, 1.916, 1.927]}, "barrier_eV": [0.453, 0.393, 0.336, 0.282, 0.229]}, "uniaxial_stress_along_[1 0 0]_unless_another_is_named": {"strain_%": [-1.0, 0.0, 1.0], "stress_GPa": [-4.13, 0.0, 3.83], "volume_change_per_unit_strain": 0.65, "lowest_form": {"direction": ["[0 1 0]", null, "[1 0 0]"], "mean_distance_from_Mg_to_its_6_nearest_O_Å": [2.011, 2.018, 2.023]}, "saddle": {"mean_distance_from_Mg_to_its_4_nearest_O_Å": [1.902, 1.906, 1.911]}, "barrier_eV": [0.409, 0.336, 0.353]}}, "run_times": ["r²SCAN relaxation and search for lower states of the perfect supercell, in the DFT code (180 atoms): 201 s on 16 vCPUs (AMD EPYC).", "r²SCAN relaxation and search for lower states, in the DFT code (181 atoms): 213 s on 16 vCPUs (Intel Xeon).", "r²SCAN relaxations and searches for lower states under strain of the perfect supercell, in the DFT code, 4 runs (180 atoms): 239 to 641 s each on 16 vCPUs (AMD EPYC).", "r²SCAN relaxations and searches for lower states under strain, in the DFT code (181 atoms): 1,885 s on 16 vCPUs (AMD EPYC).", "r²SCAN saddle search and search for lower states, in the DFT code (181 atoms): 556 s on 16 vCPUs (Intel Xeon).", "r²SCAN saddle searches and searches for lower states under strain, in the DFT code (181 atoms): 2,060 s on 16 vCPUs (Intel Xeon).", "HSE06 relaxation and search for lower states of the perfect supercell, in the DFT code (180 atoms): 38 s on one H200.", "HSE06 relaxation and search for lower states, in the DFT code (181 atoms): 37 s on one H200.", "HSE06 saddle search and search for lower states, in the DFT code (181 atoms): 37 s on one H200.", "PBEsol relaxation and search for lower states of the perfect supercell, in the DFT code (180 atoms): 111 s on 8 vCPUs (AMD EPYC).", "PBEsol relaxation and search for lower states, in the DFT code (181 atoms): 151 s on 8 vCPUs (AMD EPYC).", "PBEsol saddle search and search for lower states, in the DFT code (181 atoms): 127 s on 8 vCPUs (AMD EPYC)."]}